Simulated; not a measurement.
{"step": "SiH3N(CH3)2* → SiH2N(CH3)2* + H*", "face": "Mo₅Si₃(110)", "about": "Part of a network of reactions for the thermal atomic layer deposition of Mo5Si3 on itself. The slab was cut from the crystal at rev-vdW-DF2's lattice (a = 9.661, c = 4.905 Å), and is 6.8 Å thick, with its lowest 39% of atoms held and Si outermost. In rev-vdW-DF2 it had the lowest surface energy of 18 endings of 3 low-index faces that aren't polar, each in its smallest cell, at chemical potentials midway between those of the film's equilibria with its two neighbouring solids. In rev-vdW-DF2's tests of this slab with Cl, CO and an adatom, a finer k-mesh than the energies' moved an energy of adsorption by up to 0.01 eV (0.7%), a wider cell (where the site was the same) by 0.010 eV (0.5%), and more held layers by 0.11 eV (5.8%), where the percentages are of those energies' mean size.", "method": "Plane-wave PAW DFT in our DFT code. rev-vdW-DF2 made the structures and vibrations, from starts that learned potentials proposed, and r²SCAN+rVV10, optB88-vdW and RPBE are single points on those structures. optB88-vdW is close kin to rev-vdW-DF2, so their agreement shows little, and RPBE has no dispersion, so it binds large fragments too weakly. A star marks what is adsorbed. Each fragment is alone in its cell on a clean face, where a film that grows is crowded and rough. Energies are electronic, with no zero-point energy unless they say so. The slab is Mo30Si24, with its lowest 21 atoms held, in a cell of 1.01 nm² by 25 Å, with a dipole correction. Its k-mesh is 2×2 shifted for structures and 3×3 for energies, which are extrapolated from a Gaussian smearing of 0.2 eV. Each energy had a search for lower electronic states. rev-vdW-DF2's also tested for a magnet, and the other methods have spin only where it found one. Wavenumbers are with the slab held still, so by the reduced mass the stretch of a bond to one of its atoms is too low, by up to about half where that atom is much the lighter. Reactants and products are each at their lowest found, and apart, from runs that aren't among those timed here. For a metal complex that any cycle doses, a whole silane, H2, O2, O3 and N2O, that is only among the forms in which it lands from the gas. Free molecules and solids were relaxed in rev-vdW-DF2 too, in cells and meshes of their own, and each method has one cutoff for them and the slab. Atoms count as bonded within 1.22 times the sum of their covalent radii plus 0.1 Å, and hollows of different stacking aren't told apart.", "search": "The learned potential PET-MAD began 18 scans and 40 guesses with the bonds half made, and refined the lowest, which it also tried at 24 other places. Another learned potential climbed from 32 copies of the lowest tops. DFT tried 3 of the lowest paths, and a lower one may exist. Moves between sites and conformers are taken to be faster than the step. One calculator jumped between all these structures, which is the likely cause of any warning on its trajectory's energy.", "known_errors": ["Against 15 barriers of small molecules on Ru, Rh, Ir and NiAl, derived from measurements (three are those of functionals that match molecular beams, one of them RPBE), the mean absolute error was 0.41 eV (46% of the mean size) in rev-vdW-DF2, 0.50 (55%) in r²SCAN+rVV10, 0.35 (39%) in optB88-vdW and 0.16 (18%) in RPBE. On average rev-vdW-DF2 put the 7 from the gas 0.56 eV (77%) too low, the 5 splittings on the surface 0.29 eV (31%) too low and the 3 recombinations 0.28 eV (22%) too high. In rev-vdW-DF2, 29 differences between them of over 0.2 eV (0.87 on average) were 58% off, and 86% had the right sign. So rev-vdW-DF2 missed our pass mark (0.2 eV and 25%, with differences under 50% off and 85% right in sign). RPBE met it. Trends between faces are barely tested. No measured case had a halogen, a precursor or a large ligand, or was on Mo or a silicide.", "A random 162 steps were searched again on PET-MAD alone, about three times as hard and from another seed. In rev-vdW-DF2 its top was over 0.1 eV lower (about 14% of a typical barrier) in 24, and that much higher in 11. Only 10 of the lower ones were converged saddles that lead to the products, and those were at most 0.5 eV lower.", "As a test of the program alone, VASP made r²SCAN+rVV10 single points on the same structures for 1099 steps of smaller fragments without spin. Its barriers differed from our DFT code's by a mean 0.004 eV (0.6% of their mean size), and by at most 0.03."], "outcome": "In DFT a rough band between a minimum of the reactants and one of the products showed no saddle above both, so the top is the highest minimum on it.", "top_above_the_reactants_eV": {"rev-vdW-DF2": 0.0, "r²SCAN+rVV10": 0.0, "optB88-vdW": 0.0, "RPBE": 0.0, "range": "0.00 eV, of values near zero (0.00 eV without RPBE)"}, "top_above_the_free_molecule_eV": {"rev-vdW-DF2": -1.5, "r²SCAN+rVV10": -1.64, "optB88-vdW": -1.41, "RPBE": -0.54, "range": "1.10 eV, 86% of their mean size (0.23 eV without RPBE)", "signs": "agree"}, "reaction_energy_eV": {"rev-vdW-DF2": -0.7, "r²SCAN+rVV10": -0.7, "optB88-vdW": -0.73, "RPBE": -0.73, "range": "0.03 eV, 4% of their mean size (0.03 eV without RPBE)", "signs": "agree"}, "rates": {"about": "By transition-state theory, at kT/h over the highest in free energy of the top and the two sides, with no tunnelling, diffusion or count of equivalent paths. Where two fragments meet, a constant is per site, and is to be multiplied by both coverages. The adsorbate's atoms vibrate harmonically on a rigid slab, with imaginary modes and those under 50 cm⁻¹ raised to that, which understates the entropy of what is loosely bound.", "°C": [200, 300, 400], "forward": {"rev-vdW-DF2_zero_point_change_to_the_top_eV": 0.0, "rev-vdW-DF2_prefactor_over_the_top_at_300_°C_per_s": "1.1e+13", "log10_rate_constant_per_s": {"rev-vdW-DF2": [13.0, 13.1, 13.1], "r²SCAN+rVV10": [13.0, 13.0, 13.1], "optB88-vdW": [13.0, 13.1, 13.1], "RPBE": [13.0, 13.1, 13.1], "range": [0.0, 0.1, 0.0], "range_without_RPBE": [0.0, 0.1, 0.0]}}, "backward": {"rev-vdW-DF2_zero_point_change_to_the_top_eV": 0.0, "rev-vdW-DF2_prefactor_over_the_top_at_300_°C_per_s": "1.6e+13", "log10_rate_constant_per_s": {"rev-vdW-DF2": [5.7, 7.1, 8.1], "r²SCAN+rVV10": [5.7, 7.1, 8.1], "optB88-vdW": [5.3, 6.8, 7.8], "RPBE": [5.4, 6.9, 7.9], "range": [0.4, 0.3, 0.3], "range_without_RPBE": [0.4, 0.3, 0.3]}}, "from_the_gas": {"about": "Of an ideal gas that is trapped at every collision, and then either leaves or takes this step, on 15 sites a nm².", "collisions_per_site_and_s_at_10_Pa": [9300.0, 8500.0, 7800.0], "log10_chance_per_collision": {"rev-vdW-DF2": [0.0, 0.0, 0.0], "r²SCAN+rVV10": [0.0, 0.0, 0.0], "optB88-vdW": [0.0, 0.0, 0.0], "RPBE": [-0.1, -0.3, -0.6], "range": [0.1, 0.3, 0.6], "range_without_RPBE": [0.0, 0.0, 0.0]}}}, "in_rev-vdW-DF2": {"apart": {"SiH3N(CH3)2*": "Si to 2 Mo; H to 1 Mo (×2)", "SiH2N(CH3)2*": "Si to 2 Mo; H to 1 Mo", "H*": "H to 2 Mo"}, "along_the_path": {"before": {"eV_against_the_top_on_the_structures_mesh": 0.0, "parting_Si10–H13_Å": 1.76, "bonded": "Si to 2 Mo; H to 1 Mo (×2)"}, "top": {"eV_against_the_top_on_the_structures_mesh": 0.0, "parting_Si10–H13_Å": 1.76, "bonded": "Si to 2 Mo; H to 1 Mo (×2)"}, "after": {"eV_against_the_top_on_the_structures_mesh": 0.0, "parting_Si10–H13_Å": 2.23, "bonded": "Si to 2 Mo; H to 1 Mo; H to 1 Mo and 1 Si"}}, "at_the_top": {"bonds_to_the_slab_Å": {"Si10–Mo(s)": [2.52, 2.66], "H11–Mo(s)": [1.79], "H13–Mo(s)": [1.77]}, "own_bonds_Å": {"C1–N5": 1.45, "N5–C6": 1.46, "N5–Si10": 1.73, "Si10–H11": 1.69, "Si10–H12": 1.5, "Si10–H13": 1.76}, "bader_charge_e": -0.26, "bader_charges_e": {"C1": 0.34, "N5": -1.43, "C6": 0.34, "Si10": 2.05}, "work_function_eV": {"clean": 4.92, "with_it": 4.36}, "d_band_centre_of_the_bonded_atoms_when_clean_eV": -0.32, "largest_move_of_a_slab_atom_Å": 0.23, "wavenumbers_cm-1": "28 55 72 105 143 189 219 228 289 368 380 458 505 643 657 823 844 971 1049 1078 1122 1160 1174 1259 1392 1416 1417 1432 1443 1465 1603 1660 2110 2858 2868 2927 2936 2995 3008", "structure_Å": "C1 0.00 0.00 2.56; H2 0.29 0.70 1.76; H3 -0.04 0.57 3.50; H4 -1.02 -0.37 2.34; N5 0.97 -1.08 2.68; C6 0.70 -1.95 3.82; H7 1.48 -2.72 3.90; H8 0.70 -1.36 4.75; H9 -0.28 -2.46 3.73; Si10 1.89 -1.71 1.36; H11 1.02 -3.08 0.90; H12 2.96 -2.50 2.05; H13 2.28 -0.06 0.88; Mo(s) 2.56 -0.58 -0.79; Mo(s) 0.70 -2.69 -0.81"}}, "run_times": ["a search for a fragment's poses with the learned potential PET-MAD (67 atoms): 1,141 s on 16 vCPUs (Intel Xeon).", "a search for a step's saddles with the learned potential PET-MAD (67 atoms): 3,282 s on 16 vCPUs (Intel Xeon).", "rev-vdW-DF2 search for a saddle and its ends in our DFT code, with the learned potential PET-MAD choosing the steps, 2 runs (67 atoms): 761 to 921 s each on 16 vCPUs (AMD EPYC, Intel Xeon).", "rev-vdW-DF2 relaxation of a slab in our DFT code (54 atoms): 20 s on 16 vCPUs (AMD EPYC).", "rev-vdW-DF2 single point on a slab in our DFT code, with a search for lower electronic states, 3 runs (54 to 67 atoms): 17 to 359 s each on 16 vCPUs (AMD EPYC, Intel Xeon).", "r²SCAN+rVV10 single point on a slab in our DFT code, with a search for lower electronic states, 2 runs (54 to 67 atoms): 51 to 152 s each on 16 vCPUs (AMD EPYC).", "optB88-vdW single point on a slab in our DFT code, with a search for lower electronic states, 2 runs (54 to 67 atoms): 41 to 210 s each on 16 vCPUs (Intel Xeon).", "RPBE single point on a slab in our DFT code, with a search for lower electronic states, 2 runs (54 to 67 atoms): 41 to 85 s each on 16 vCPUs (Intel Xeon).", "searches for saddles and their ends with a learned potential, and not DFT (67 atoms): 27 s on one shared H100.", "rev-vdW-DF2 force constants of an adsorbate by finite differences in our DFT code, 3 runs (67 atoms): 311 to 989 s each on 16 vCPUs (AMD EPYC, Intel Xeon)."]}